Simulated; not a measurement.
{"formula": "MgIr2Si", "space_group": "P4/mmm", "property": "Bader charges", "method": {"name": "r²SCAN, with Bader's analysis of the density", "program": "our DFT code", "known_error": "In our tests on over 100 crystals, our DFT code's and VASP's mean charges of an element differed by 0.01 e in the median, and by about 0.3 e at most, in perchlorates, where our DFT code's match a calculation with all the electrons."}, "notes": ["A Bader charge is not an oxidation state: in a salt it's usually smaller, and in an alloy it also counts how the atoms share the space.", "Our own script averages the atoms' charges, and gives any maximum of the density on a bond between two like atoms of a non-metal or metalloid to those atoms.", "Electrons between the atoms, as in an electride, count as an atom's unless the density has a maximum there.", "The values leave out spin–orbit coupling."], "caution": "The crystal's structure or ground state is in some doubt; see the notes after the results.", "values": {"mean_charges_e": {"Mg": 1.62, "Ir": -1.59, "Si": 1.57}, "mean_basin_volumes_Å3": {"Mg": 5.2, "Ir": 21.7, "Si": 7.3}}, "structure": {"cell": {"a": 2.903, "c": 6.636}, "sites": [["Mg", "1a", 0, 0, 0], ["Ir", "2h", 0.5, 0.5, 0.2864], ["Si", "1b", 0, 0, 0.5]], "relaxed_in": "r²SCAN", "starting_structure": "a calculated one from the Alexandria database"}, "ground_state": {"method": "r²SCAN", "program": "our DFT code", "energy_above_hull_meV_per_atom": 24, "magnetic_order": "none"}, "notes_on_the_results": {"notes": ["The remaining notes are on the crystal's structure and ground state.", "Learned potentials relaxed some other structures of this formula and put them higher, and DFT didn't calculate them, so one may still be lower."]}, "run_times": {"this_property": ["Our DFT code, r²SCAN single point with Bader charges (4 atoms, 3,584 k-points): 19 s on 4 vCPUs (AMD EPYC)."]}}